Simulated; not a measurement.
{"formula": "K2PtO2", "space_group": "Cmc2_1", "property": "band gap", "method": {"name": "HSE06, without phonons or spin–orbit coupling, but for the values that name the coupling", "program": "dft", "known_error": "We have no test on such crystals, and in our tests on nine compounds of Pd, Pt or Ir without moments, none an oxide, fluoride or chloride, HSE06 missed the measured gap by 0.3 eV on average, either way."}, "notes": ["If this gap lies between the filled and the empty d levels of Pt, excitations within that shell can absorb light far below it.", "HSE06's band edges were sought on its k-mesh, at points where the ground state's bands lie at or near their edges, and where its own levels pointed to a narrower gap. So a place that symmetry doesn't fix is usually taken from those bands, and is only rough.", "The change that spin–orbit coupling makes to the gap is from HSE06 made self-consistent with it.", "Coordinates of k are in the reciprocal axes of the conventional cell."], "values": {"band_gap_eV": 3.52, "gap_type": "indirect", "valence_top_at": "zone-boundary point k = (0.5, 0.5, 0)", "conduction_bottom_at": "near k = (0.3, 0, 0)", "least_direct_gap_eV": 3.63, "least_direct_gap_at": "near k = (0.49, 0.03, 0.02)", "band_gap_with_spin_orbit_eV": 3.5, "least_direct_gap_with_spin_orbit_eV": 3.62}, "structure": {"cell": {"a": 3.191, "b": 11.028, "c": 9.519}, "sites": [["K", "4a", 0, 0.1063, 0], ["K", "4a", 0, 0.3501, 0.1777], ["Pt", "4a", 0, 0.3804, 0.8425], ["O", "4a", 0, 0.0255, 0.2599], ["O", "4a", 0, 0.2108, 0.4313]], "relaxed_in": "r²SCAN", "starting_structure": "a calculated one from the Open Quantum Materials Database"}, "ground_state": {"method": "r²SCAN", "program": "dft", "energy_above_hull_meV_per_atom": 0, "band_gap_eV": 2.18, "band_gap_with_spin_orbit_eV": 2.17, "magnetic_order": "none"}, "run_times": {"this_property": ["HSE06 single point with band energies, 2 runs (10 atoms): 14 s (24 k-points, bands at 2 k-points) and 45 s (80 k-points, bands at 4 k-points) on 16 vCPUs (Intel Xeon).", "HSE06+SOC single point with band energies (10 atoms, 24 k-points, bands at 2 k-points): 2.2 min on 16 vCPUs (Intel Xeon).", "Together these used 51 vCPU-minutes."]}}